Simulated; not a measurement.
{"formula": "Li2Ag(CO3)2", "space_group": "P-1", "property": "effective masses", "method": {"name": "r²SCAN without spin–orbit coupling or phonons, as the bare bands' conductivity masses, averaged over each edge's carriers at 300 K", "program": "The DFT code and BoltzTraP2 26.3.1"}, "notes": ["A carrier's mass is the harmonic mean over directions.", "The distance to the next band is the least at one k-point, among the states within 0.1 eV of the edge.", "The moments are held in their order, which a real crystal may have lost at 300 K. Another order, even of nearly the same energy, can halve or double a heavy mass.", "Values are capped at 50 mₑ. A heavier mass is only rough, and the interpolation's noise can make it far too light.", "The remaining notes are on the crystal's structure and ground state.", "r²SCAN can choose the wrong magnetic order, or give one to a crystal that really has none."], "caution": "Some of these results are doubtful; see the notes after them.", "values": {"electron_mass_mₑ": 17, "electron_masses_by_direction_mₑ": {"at 2° from a": 6.0, "at 8° from c": "over 50", "normal to the ac plane": "over 50"}, "electron_density_of_states_mass_mₑ": 19, "effective_density_of_conduction_states_at_300_K_per_cm3": 2e+21, "distance_to_the_next_conduction_band_of_its_spin_eV": 3.78, "hole_mass_mₑ": 5.3, "hole_masses_by_direction_mₑ": {"along a": 1.8, "at 18° from c": "over 50", "at 17° from the normal to the ac plane": "over 50"}, "hole_density_of_states_mass_mₑ": 13, "effective_density_of_valence_states_at_300_K_per_cm3": 1.1e+21, "distance_to_the_next_valence_band_of_its_spin_eV": 0.42}, "structure": {"cell": {"a": 4.785, "b": 4.951, "c": 5.837, "alpha": 77.01, "beta": 83.84, "gamma": 61.64}, "sites": [["Li", "2i", 0.2914, 0.463, 0.6486], ["Ag", "1a", 0, 0, 0], ["C", "2i", 0.3624, 0.2162, 0.2527], ["O", "2i", 0.0877, 0.2334, 0.233], ["O", "2i", 0.373, 0.4459, 0.3078], ["O", "2i", 0.3856, 0.0335, 0.7788]], "relaxed_in": "r²SCAN", "starting_structure": "a calculated one from the Alexandria database"}, "ground_state": {"method": "r²SCAN", "program": "dft", "energy_above_hull_meV_per_atom": 9, "magnetic_order": "antiferromagnetic", "kind_of_order_is_decided_in_this_method": false}, "notes_on_the_results": {"notes": ["Electrons: 5.99 mₑ at 2° from a, 85 at 8° from c and 1700 normal to the ac plane, with a harmonic mean of 16.7. Their density-of-states mass, with all bands and valleys, is 18.7 mₑ. At the edge's own wavevector, the next band of its spin lies 4.48 eV higher. Among the states within 0.1 eV of the edge, that vertical distance falls to about 3.78 eV.", "Holes: 1.79 mₑ along a, 570 at 18° from c and 1500 at 17° from the normal to the ac plane, with a harmonic mean of 5.35. Their density-of-states mass, with all bands and valleys, is 12.6 mₑ. At the edge's own wavevector, the next band of its spin lies 0.64 eV lower. Among the states within 0.1 eV of the edge, that vertical distance falls to about 0.42 eV.", "The gap of these bands, 0.74 eV, is well under HSE06's, 2.10, so their edges may be other states than the real ones, or have other shapes.", "The magnetic cell is twice as large as the crystal's primitive cell. That folds the bands, so the next band can be the same one, brought from another wavevector.", "The remaining notes are on the crystal's structure and ground state.", "The magnetic order is undecided, since the lowest states are too close to rank with confidence.", "The gap depends on the order: in r²SCAN and on the same k-points, another state, with a net moment of 1.0 μB per formula unit, has a gap that is 0.09 eV narrower.", "Without a U, the gap in r²SCAN of a compound with moments on an open d shell can be several times too narrow."], "on_the_method": {"known_error": "We have no test on magnets or on bands as narrow as its electrons' and holes', whose masses depend strongly on the functional, and whose real carriers often hop as small polarons."}}, "run_times": {"this_property": ["r²SCAN single point with band energies, 5 runs (22 atoms, 192 k-points, spin-polarised): from 20 s to 1.7 min (both of those: bands at 320 k-points) on 16 vCPUs, summing to 3.5 min.", "BoltzTraP2, band interpolation and Boltzmann transport (22 atoms, 6 bands, 393 irreducible k-points): 4 s on 4 vCPUs (Intel Xeon).", "Together these used 57 vCPU-minutes."]}}